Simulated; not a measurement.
{"formula": "V5Te4", "space_group": "C2/m", "property": "magnetic moments under pressure", "method": {"name": "r²SCAN, from cells of slightly less and more volume with the shape and atoms relaxed, at 0 K", "program": "dft", "known_error": "In our tests of r²SCAN on three strongly magnetic metals, the net moment's fall with pressure was within 12% of the measured one in two of them, but three times too small in YFe₂, and in 29 crystals whose d ln m/d ln V was 1 or more, another meta-GGA found no magnetic order in half, and typically differed by a factor of two in the rest."}, "notes": ["r²SCAN can give V, Cr or Mn moments that are too large, or that the real metal lacks, and may then make it far too soft. In one test, on ten metals in which a third or more of the atoms were of those elements and had at least 1 μB, three bulk moduli were 24 to 43% below the measured ones, and the rest within 18%.", "The values leave out spin–orbit coupling.", "The remaining notes are on the crystal's structure and ground state.", "r²SCAN can give a metal moments that are too large, or that the real one lacks, and can choose the wrong order.", "r²SCAN's large moments on V made several metals' volumes over 5% too large in our tests."], "caution": "The crystal's structure or ground state is in some doubt; see the notes after the results.", "structure": {"cell": {"a": 13.619, "b": 4.086, "c": 9.483, "beta": 131.37}, "sites": [["V", "2a", 0, 0, 0], ["V", "4i", 0.3179, 0, 0.7072], ["V", "4i", 0.4165, 0, 0.0709], ["Te", "4i", 0.0662, 0, 0.3487], ["Te", "4i", 0.2642, 0, 0.1874]], "relaxed_in": "r²SCAN", "starting_structure": "a calculated one from the Materials Project"}, "values": {"log_moment_slope_with_log_volume": 0.79, "hydrostatic_bulk_modulus_GPa": 50.4}, "ground_state": {"method": "r²SCAN", "program": "dft", "energy_above_hull_meV_per_atom": 8, "magnetic_order": "antiferromagnetic"}, "notes_on_the_results": {"notes": ["With 2% less and more volume (steps of 0.02 in ln V), and the shape and atoms relaxed, in the same magnetic order, the pressure changes by +1.07 and −0.95 GPa, which is a bulk modulus of 50.4 GPa. Each 1% of volume changes a by 0.40%, b by 0.22% and c by 0.51%, and the angles too.", "The integral of the spin density's size, which is 1.30 μB per atom, changes by −1.62% when squeezed and by +1.54% when stretched, so d ln m/d ln V is 0.79.", "The remaining notes are on the crystal's structure and ground state.", "The crystal's relaxation began in space group I4/m with 9 atoms in the primitive cell, and didn't keep that symmetry.", "The ground state's bands, in r²SCAN, touch or overlap only slightly, and that functional can close a real gap."]}, "run_times": {"this_property": ["r²SCAN relaxation in a fixed cell, 7 runs (18 atoms, 240 k-points, spin-polarised): from 89 s (1 step) to 9.5 min (5 steps) on 16 vCPUs, summing to 46 min."]}}